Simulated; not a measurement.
{"material": "β-AlGaO₃/β-Al₁.₂₅In₀.₂₅Ga₀.₅O₃ on β-Ga₂O₃(010)", "family": "junctions of β-Ga₂O₃'s alloys", "design": {"substrate": "beta-Ga2O3", "face": "010", "first": "beta-AlGaO3", "second": "beta-Al1.25In0.25Ga0.5O3"}, "junction": "β-AlGaO₃/β-Al₁.₂₅In₀.₂₅Ga₀.₅O₃ on β-Ga₂O₃(010)", "structure": "β-gallia", "substrate": "β-Ga₂O₃", "face": "(010)", "method": {"program": "dft", "version": "0.2.0 for most permittivities and relaxations of superlattices", "settings": "PAW at 520 eV. Each layer is relaxed in r²SCAN as a strained bulk crystal. Its band edges are those of a dielectric-dependent hybrid, which is PBE0 with its share of exact exchange set once to the inverse of the layer's electronic permittivity in r²SCAN. r²SCAN adds the shifts from a finer k-mesh and from spin–orbit coupling. The potentials at the atoms of an r²SCAN superlattice line up the two layers, whose middles are held while the interfaces relax, and the barriers are the mean of its two interfaces'."}, "check_against_measurements": {"summary": "The barrier for electrons was compared with 10 measured junctions of β-(Al,Ga)₂O₃ on β-Ga₂O₃ (Bhuiyan et al., 2020, 2021 and 2023; Wakabayashi et al., 2018), each a valence offset from photoemission plus measured gaps, with up to 52% Al, which was rounded to eighths. Its mean error was 0.07 eV in a value and 0.12 eV in a change between two junctions, but nine of the ten come from one laboratory and are uncertain by 0.15 to 0.2 eV, and four are on (100), which isn't offered here since its calculated value depends by up to 0.2 eV on where the alloy's cell is cut. The barrier for holes, on which the type of alignment rests, failed its check, and the face's effect, alloys with In or more Al, other substrates and the gaps are unchecked.", "properties": {"barrier for electrons": {"bar": "met", "least_change_taken_as_resolved": "0.2 eV"}}, "failed": {"barrier for holes": "an error in a change of 0.133 eV, against a bar of 0.06 and 0.125 for predicting no change"}}, "warnings": "An alloy is one small ordered cell, the interfaces are undoped, and the atoms don't vibrate. Whether a layer could be grown, or would relax its strain, separate or take another structure, is untested.", "definitions": "The barrier for electrons is the second layer's conduction edge less the first's, and that for holes is the first's valence edge less the second's. Of the four methods, the last is the result, and the only one that the check against measurements speaks of. The substrate only sets the lattice in the plane. Strain is positive under tension, against a lattice that in an alloy is interpolated linearly between calculated ones.", "barriers_from_the_first_layer_into_the_second_eV": {"r²SCAN": {"electrons": -0.281, "holes": 0.101}, "HSE06": {"electrons": -0.32, "holes": 0.09}, "dielectric-dependent hybrid": {"electrons": -0.315, "holes": 0.118}, "that hybrid with spin–orbit coupling": {"electrons": -0.315, "holes": 0.118}}, "calculated_alignment": "staggered (type II)", "layers": [{"material": "β-AlGaO₃", "is_an_ordered_model_of_an_alloy": true, "strains_along_the_cell_vectors_in_the_plane_percent": [1.66, 1.85], "principal_strains_in_the_plane_percent": [1.64, 1.93], "strain_along_the_growth_percent": -1.58, "mean_bonds_A": {"Al–O": 1.942, "Ga–O in tetrahedra": 1.854}, "electronic_permittivity_r2scan": 3.37, "share_of_exact_exchange": 0.297, "orbitals_of_the_edges_r2scan": {"valence": {"O 2p": 0.981, "Ga 4p": 0.008}, "conduction": {"O 2s": 0.3, "O 2p": 0.061, "Al 3s": 0.198, "Ga 4s": 0.422, "Ga 4p": 0.018}}, "gap_eV": {"r²SCAN": 3.737, "HSE06": 4.881, "dielectric-dependent hybrid": 6.115, "that hybrid with spin–orbit coupling": 6.116}, "structure_before_relaxing_A": {"symbols": ["O", "O", "O", "O", "O", "O", "O", "O", "O", "O", "O", "O", "Al", "Al", "Al", "Al", "Ga", "Ga", "Ga", "Ga"], "cell": [[5.809, 0.0, 0.0], [-2.925066, 11.899769, 0.0], [0.0, 0.0, 2.942612]], "positions": [[0.156354, 1.963462, 0.0], [2.764431, 2.05866, 0.0], [0.04208, 5.902285, 0.0], [2.841854, 5.997484, 0.0], [0.119503, 9.841109, 0.0], [2.72758, 9.936307, 0.0], [4.304387, 0.047599, 1.471306], [1.582036, 3.891225, 1.471306], [4.190113, 3.986423, 1.471306], [-1.306179, 7.913346, 1.471306], [1.301898, 8.008545, 1.471306], [-1.420453, 11.85217, 1.471306], [2.990452, 4.045922, 0.0], [-0.106518, 7.853848, 0.0], [1.356015, 1.903963, 1.471306], [1.527919, 9.995806, 1.471306], [4.354899, 1.070979, 0.0], [-1.470965, 10.82879, 0.0], [-0.008432, 4.878905, 1.471306], [2.892366, 7.020864, 1.471306]]}, "structure_after_relaxing_A": {"symbols": ["O", "O", "O", "O", "O", "O", "O", "O", "O", "O", "O", "O", "Al", "Al", "Al", "Al", "Ga", "Ga", "Ga", "Ga"], "cell": [[5.809, 0.0, 0.0], [-2.925066, 11.899769, 0.0], [0.0, 0.0, 2.927117]], "positions": [[0.203395, 1.934882, 0.0], [2.757639, 2.091436, -0.0], [0.047462, 5.9645, 0.0], [2.836473, 5.935269, 0.0], [0.126295, 9.808333, 0.0], [2.680539, 9.964887, 0.0], [4.299005, -0.014615, 1.463558], [1.588828, 3.858448, 1.463558], [4.143072, 4.015002, 1.463558], [-1.259138, 7.884767, 1.463558], [1.295106, 8.041321, 1.463558], [-1.415071, 11.914385, 1.463558], [2.954693, 4.054115, 0.0], [-0.070759, 7.845654, -0.0], [1.391774, 1.89577, 1.463558], [1.49216, 10.003999, 1.463558], [4.36664, 1.090225, 0.0], [-1.482705, 10.809544, 0.0], [-0.020172, 4.85966, 1.463558], [2.904107, 7.040109, 1.463558]]}}, {"material": "β-Al₁.₂₅In₀.₂₅Ga₀.₅O₃", "is_an_ordered_model_of_an_alloy": true, "strains_along_the_cell_vectors_in_the_plane_percent": [1.15, 0.8], "principal_strains_in_the_plane_percent": [0.55, 1.26], "strain_along_the_growth_percent": -0.57, "mean_bonds_A": {"In–O": 2.133, "Al–O": 1.956, "Al–O in tetrahedra": 1.788, "Ga–O in tetrahedra": 1.842}, "electronic_permittivity_r2scan": 3.31, "share_of_exact_exchange": 0.302, "orbitals_of_the_edges_r2scan": {"valence": {"O 2p": 0.978, "Al 3p": 0.013}, "conduction": {"O 2s": 0.274, "O 2p": 0.115, "In 5s": 0.183, "In 5p": 0.007, "Al 3s": 0.153, "Al 3p": 0.016, "Ga 4s": 0.248}}, "gap_eV": {"r²SCAN": 3.557, "HSE06": 4.651, "dielectric-dependent hybrid": 5.918, "that hybrid with spin–orbit coupling": 5.919}, "structure_before_relaxing_A": {"symbols": ["O", "O", "O", "O", "O", "O", "O", "O", "O", "O", "O", "O", "In", "Al", "Al", "Al", "Al", "Al", "Ga", "Ga"], "cell": [[5.809, 0.0, 0.0], [-2.925066, 11.899769, 0.0], [0.0, 0.0, 2.988865]], "positions": [[0.156354, 1.963462, 0.0], [2.764431, 2.05866, 0.0], [0.04208, 5.902285, 0.0], [2.841854, 5.997484, 0.0], [0.119503, 9.841109, 0.0], [2.72758, 9.936307, 0.0], [4.304387, 0.047599, 1.494432], [1.582036, 3.891225, 1.494432], [4.190113, 3.986423, 1.494432], [-1.306179, 7.913346, 1.494432], [1.301898, 8.008545, 1.494432], [-1.420453, 11.85217, 1.494432], [2.990452, 4.045922, 0.0], [-0.106518, 7.853848, 0.0], [1.356015, 1.903963, 1.494432], [1.527919, 9.995806, 1.494432], [4.354899, 1.070979, 0.0], [-1.470965, 10.82879, 0.0], [-0.008432, 4.878905, 1.494432], [2.892366, 7.020864, 1.494432]]}, "structure_after_relaxing_A": {"symbols": ["O", "O", "O", "O", "O", "O", "O", "O", "O", "O", "O", "O", "In", "Al", "Al", "Al", "Al", "Al", "Ga", "Ga"], "cell": [[5.809, 0.0, 0.0], [-2.925066, 11.899769, 0.0], [0.0, 0.0, 2.987773]], "positions": [[0.133352, 1.700759, 0.0], [2.716427, 1.838043, 0.0], [0.10988, 6.065597, -0.0], [2.877985, 6.17653, -0.0], [0.094466, 9.885419, 0.0], [2.68972, 10.014821, 0.0], [4.275379, 0.016334, 1.493887], [1.431247, 3.733743, 1.493887], [4.381359, 3.947038, 1.493887], [-1.205162, 7.995172, 1.493887], [1.296515, 8.153105, 1.493887], [-1.458646, 11.726856, 1.493887], [2.957136, 4.036182, 0.0], [-0.040671, 7.960462, -0.0], [1.29331, 1.702451, 1.493887], [1.490793, 10.069649, 1.493887], [4.317387, 0.966297, 0.0], [-1.501552, 10.782545, 0.0], [0.045787, 4.989192, 1.493887], [2.934628, 7.237497, 1.493887]]}}], "superlattice": {"thicknesses_A": {"β-Al₁.₂₅In₀.₂₅Ga₀.₅O₃": 10.5, "β-AlGaO₃": 10.2}, "atoms_held": [2, 5, 9, 12, 16, 19, 22, 25, 29, 32, 36, 39, 44, 47, 50, 53, 58, 61, 64, 67, 71, 74, 78, 81, 85, 88, 93, 96, 100, 103, 107, 110, 113, 116, 121, 124, 127, 130, 135, 138], "structure_before_relaxing_A": {"symbols": ["O", "O", "O", "O", "O", "O", "O", "O", "O", "O", "O", "O", "O", "O", "O", "O", "O", "O", "O", "O", "O", "O", "O", "O", "O", "O", "O", "O", "O", "O", "O", "O", "O", "O", "O", "O", "O", "O", "O", "O", "O", "O", "In", "In", "In", "In", "Al", "Al", "Al", "Al", "Al", "Al", "Al", "Al", "Al", "Al", "Al", "Al", "Al", "Al", "Al", "Al", "Al", "Ga", "Ga", "Ga", "Ga", "Ga", "Ga", "Ga", "O", "O", "O", "O", "O", "O", "O", "O", "O", "O", "O", "O", "O", "O", "O", "O", "O", "O", "O", "O", "O", "O", "O", "O", "O", "O", "O", "O", "O", "O", "O", "O", "O", "O", "O", "O", "O", "O", "O", "O", "O", "O", "Al", "Al", "Al", "Al", "Al", "Al", "Al", "Al", "Al", "Al", "Al", "Al", "Al", "Al", "Ga", "Ga", "Ga", "Ga", "Ga", "Ga", "Ga", "Ga", "Ga", "Ga", "Ga", "Ga", "Ga", "Ga"], "cell": [[5.809, 0.0, 0.0], [-2.925066, 11.899769, 0.0], [0.0, 0.0, 20.702115]], "positions": [[0.133352, 1.700759, -0.0], [0.133352, 1.700759, 2.987773], [0.133352, 1.700759, 5.975546], [0.133352, 1.700759, 8.963319], [2.716427, 1.838043, 2.987773], [2.716427, 1.838043, 5.975546], [2.716427, 1.838043, 8.963319], [0.10988, 6.065597, -0.0], [0.10988, 6.065597, 2.987773], [0.10988, 6.065597, 5.975546], [0.10988, 6.065597, 8.963319], [2.877985, 6.17653, 2.987773], [2.877985, 6.17653, 5.975546], [2.877985, 6.17653, 8.963319], [0.094466, 9.885419, -0.0], [0.094466, 9.885419, 2.987773], [0.094466, 9.885419, 5.975546], [0.094466, 9.885419, 8.963319], [2.68972, 10.014821, 2.987773], [2.68972, 10.014821, 5.975546], [2.68972, 10.014821, 8.963319], [4.275379, 0.016334, 1.493887], [4.275379, 0.016334, 4.48166], [4.275379, 0.016334, 7.469433], [1.431247, 3.733743, 1.493887], [1.431247, 3.733743, 4.48166], [1.431247, 3.733743, 7.469433], [1.431247, 3.733743, 10.457206], [4.381359, 3.947038, 1.493887], [4.381359, 3.947038, 4.48166], [4.381359, 3.947038, 7.469433], [-1.205162, 7.995172, 1.493887], [-1.205162, 7.995172, 4.48166], [-1.205162, 7.995172, 7.469433], [-1.205162, 7.995172, 10.457206], [1.296515, 8.153105, 1.493887], [1.296515, 8.153105, 4.48166], [1.296515, 8.153105, 7.469433], [-1.458646, 11.726856, 1.493887], [-1.458646, 11.726856, 4.48166], [-1.458646, 11.726856, 7.469433], [-1.458646, 11.726856, 10.457206], [2.957136, 4.036182, -0.0], [2.957136, 4.036182, 2.987773], [2.957136, 4.036182, 5.975546], [2.957136, 4.036182, 8.963319], [-0.040671, 7.960462, 2.987773], [-0.040671, 7.960462, 5.975546], [-0.040671, 7.960462, 8.963319], [1.29331, 1.702451, 1.493887], [1.29331, 1.702451, 4.48166], [1.29331, 1.702451, 7.469433], [1.490793, 10.069649, 1.493887], [1.490793, 10.069649, 4.48166], [1.490793, 10.069649, 7.469433], [1.490793, 10.069649, 10.457206], [4.317387, 0.966297, -0.0], [4.317387, 0.966297, 2.987773], [4.317387, 0.966297, 5.975546], [4.317387, 0.966297, 8.963319], [-1.501552, 10.782545, 2.987773], [-1.501552, 10.782545, 5.975546], [-1.501552, 10.782545, 8.963319], [0.045787, 4.989192, 1.493887], [0.045787, 4.989192, 4.48166], [0.045787, 4.989192, 7.469433], [2.934628, 7.237497, 1.493887], [2.934628, 7.237497, 4.48166], [2.934628, 7.237497, 7.469433], [2.934628, 7.237497, 10.457206], [0.203395, 1.934882, 11.920764], [0.203395, 1.934882, 14.847881], [0.203395, 1.934882, 17.774998], [2.757639, 2.091436, 11.920764], [2.757639, 2.091436, 14.847881], [2.757639, 2.091436, 17.774998], [2.757639, 2.091436, 0.0], [0.047462, 5.9645, 11.920764], [0.047462, 5.9645, 14.847881], [0.047462, 5.9645, 17.774998], [2.836473, 5.935269, 11.920764], [2.836473, 5.935269, 14.847881], [2.836473, 5.935269, 17.774998], [2.836473, 5.935269, 0.0], [0.126295, 9.808333, 11.920764], [0.126295, 9.808333, 14.847881], [0.126295, 9.808333, 17.774998], [2.680539, 9.964887, 11.920764], [2.680539, 9.964887, 14.847881], [2.680539, 9.964887, 17.774998], [2.680539, 9.964887, 0.0], [1.373939, 11.885154, 10.457205], [1.373939, 11.885154, 13.384322], [1.373939, 11.885154, 16.311439], [1.373939, 11.885154, 19.238556], [1.588828, 3.858448, 13.384322], [1.588828, 3.858448, 16.311439], [1.588828, 3.858448, 19.238556], [4.143072, 4.015002, 10.457205], [4.143072, 4.015002, 13.384322], [4.143072, 4.015002, 16.311439], [4.143072, 4.015002, 19.238556], [-1.259138, 7.884767, 13.384322], [-1.259138, 7.884767, 16.311439], [-1.259138, 7.884767, 19.238556], [1.295106, 8.041321, 10.457205], [1.295106, 8.041321, 13.384322], [1.295106, 8.041321, 16.311439], [1.295106, 8.041321, 19.238556], [1.509995, 0.014616, 13.384322], [1.509995, 0.014616, 16.311439], [1.509995, 0.014616, 19.238556], [2.954693, 4.054115, 11.920764], [2.954693, 4.054115, 14.847881], [2.954693, 4.054115, 17.774998], [-0.070759, 7.845654, 11.920764], [-0.070759, 7.845654, 14.847881], [-0.070759, 7.845654, 17.774998], [-0.070759, 7.845654, 0.0], [1.391774, 1.89577, 10.457205], [1.391774, 1.89577, 13.384322], [1.391774, 1.89577, 16.311439], [1.391774, 1.89577, 19.238556], [1.49216, 10.003999, 13.384322], [1.49216, 10.003999, 16.311439], [1.49216, 10.003999, 19.238556], [4.36664, 1.090225, 11.920764], [4.36664, 1.090225, 14.847881], [4.36664, 1.090225, 17.774998], [-1.482705, 10.809544, 11.920764], [-1.482705, 10.809544, 14.847881], [-1.482705, 10.809544, 17.774998], [-1.482705, 10.809544, 0.0], [-0.020172, 4.85966, 10.457205], [-0.020172, 4.85966, 13.384322], [-0.020172, 4.85966, 16.311439], [-0.020172, 4.85966, 19.238556], [2.904107, 7.040109, 13.384322], [2.904107, 7.040109, 16.311439], [2.904107, 7.040109, 19.238556]]}, "structure_after_relaxing_A": {"symbols": ["O", "O", "O", "O", "O", "O", "O", "O", "O", "O", "O", "O", "O", "O", "O", "O", "O", "O", "O", "O", "O", "O", "O", "O", "O", "O", "O", "O", "O", "O", "O", "O", "O", "O", "O", "O", "O", "O", "O", "O", "O", "O", "In", "In", "In", "In", "Al", "Al", "Al", "Al", "Al", "Al", "Al", "Al", "Al", "Al", "Al", "Al", "Al", "Al", "Al", "Al", "Al", "Ga", "Ga", "Ga", "Ga", "Ga", "Ga", "Ga", "O", "O", "O", "O", "O", "O", "O", "O", "O", "O", "O", "O", "O", "O", "O", "O", "O", "O", "O", "O", "O", "O", "O", "O", "O", "O", "O", "O", "O", "O", "O", "O", "O", "O", "O", "O", "O", "O", "O", "O", "O", "O", "Al", "Al", "Al", "Al", "Al", "Al", "Al", "Al", "Al", "Al", "Al", "Al", "Al", "Al", "Ga", "Ga", "Ga", "Ga", "Ga", "Ga", "Ga", "Ga", "Ga", "Ga", "Ga", "Ga", "Ga", "Ga"], "cell": [[5.809, 0.0, 0.0], [-2.925066, 11.899769, 0.0], [0.0, 0.0, 20.702115]], "positions": [[0.133048, 1.779097, 0.02144], [0.12329, 1.730109, 3.004644], [0.133352, 1.700759, 5.975546], [0.13247, 1.77741, 8.955077], [2.717604, 1.851499, 3.006032], [2.716427, 1.838043, 5.975546], [2.73293, 1.87245, 8.959069], [0.074706, 6.006007, -0.005352], [0.108809, 6.056074, 2.988592], [0.10988, 6.065597, 5.975546], [0.070977, 6.008213, 8.98174], [2.882968, 6.171544, 2.999806], [2.877985, 6.17653, 5.975546], [2.858172, 6.15933, 8.925819], [0.133601, 9.837348, 0.011572], [0.094637, 9.883924, 2.987784], [0.094466, 9.885419, 5.975546], [0.086291, 9.863363, 8.969823], [2.692626, 10.002136, 2.996171], [2.68972, 10.014821, 5.975546], [2.699243, 10.004807, 8.944057], [4.285281, 0.016279, 1.514223], [4.275379, 0.016334, 4.48166], [4.279813, 0.016223, 7.46543], [1.452226, 3.737489, 1.486345], [1.431247, 3.733743, 4.48166], [1.450003, 3.736925, 7.485064], [1.516856, 3.799768, 10.569571], [4.388815, 3.924947, 1.476312], [4.381359, 3.947038, 4.48166], [4.3777, 3.937072, 7.490639], [-1.201433, 7.98298, 1.504797], [-1.205162, 7.995172, 4.48166], [-1.203407, 7.985381, 7.467827], [-1.238066, 7.937544, 10.450788], [1.286436, 8.128487, 1.522726], [1.296515, 8.153105, 4.48166], [1.289197, 8.145589, 7.464924], [-1.457678, 11.785591, 1.567173], [-1.458646, 11.726856, 4.48166], [-1.45722, 11.74328, 7.460288], [-1.439662, 11.816091, 10.376765], [2.988087, 4.053909, -0.040183], [2.967118, 4.042426, 2.979593], [2.957136, 4.036182, 5.975546], [2.985277, 4.054298, 9.019466], [-0.036971, 7.948098, 2.991505], [-0.040671, 7.960462, 5.975546], [-0.056144, 7.918199, 8.969578], [1.294534, 1.749605, 1.520661], [1.29331, 1.702451, 4.48166], [1.301208, 1.729577, 7.457818], [1.479245, 10.055403, 1.519278], [1.490793, 10.069649, 4.48166], [1.490443, 10.061842, 7.466429], [1.487748, 10.035189, 10.421457], [4.333103, 0.992657, 0.042818], [4.315883, 0.979124, 3.000411], [4.317387, 0.966297, 5.975546], [4.333468, 0.991573, 8.936825], [-1.502541, 10.77447, 3.006198], [-1.501552, 10.782545, 5.975546], [-1.496818, 10.787392, 8.941234], [0.054322, 4.968353, 1.505075], [0.045787, 4.989192, 4.48166], [0.051526, 4.973511, 7.463378], [2.934006, 7.245492, 1.515047], [2.934628, 7.237497, 4.48166], [2.931758, 7.242831, 7.461615], [2.913253, 7.134918, 10.466195], [0.20905, 1.845236, 11.910857], [0.203395, 1.934882, 14.847881], [0.201363, 1.871801, 17.76923], [2.749102, 2.057742, 11.92396], [2.757639, 2.091436, 14.847881], [2.7491, 2.066074, 17.768785], [2.733561, 1.8737, 0.021967], [0.071127, 6.018479, 11.93876], [0.047462, 5.9645, 14.847881], [0.073995, 6.011439, 17.745124], [2.836292, 5.955028, 11.889042], [2.836473, 5.935269, 14.847881], [2.83919, 5.954572, 17.801657], [2.860406, 6.157118, 0.056281], [0.127841, 9.824009, 11.924898], [0.126295, 9.808333, 14.847881], [0.129972, 9.822328, 17.762114], [2.665425, 9.969632, 11.901466], [2.680539, 9.964887, 14.847881], [2.672044, 9.960903, 17.782841], [2.662624, 9.9553, 0.036656], [1.360631, 11.896612, 10.38926], [1.371967, 11.882927, 13.380526], [1.373939, 11.885154, 16.311439], [1.369577, 11.892335, 19.295356], [1.583866, 3.85774, 13.390234], [1.588828, 3.858448, 16.311439], [1.518305, 3.804269, 19.118863], [4.257131, 3.985813, 10.666299], [4.143296, 4.026356, 13.418573], [4.143072, 4.015002, 16.311439], [4.260818, 3.98353, 19.029204], [-1.264918, 7.895219, 13.3847], [-1.259138, 7.884767, 16.311439], [-1.234127, 7.936489, 19.236614], [1.291374, 8.095895, 10.43232], [1.298401, 8.050617, 13.383482], [1.295106, 8.041321, 16.311439], [1.290677, 8.08217, 19.239972], [1.512674, -0.006186, 13.372477], [1.509995, 0.014616, 16.311439], [1.492539, -0.044655, 19.249758], [2.946901, 4.035077, 11.985692], [2.954693, 4.054115, 14.847881], [2.948903, 4.038501, 17.716114], [-0.065067, 7.887162, 11.925993], [-0.070759, 7.845654, 14.847881], [-0.059738, 7.876343, 17.764033], [-0.049567, 7.905191, 0.008654], [1.342545, 1.793559, 10.422265], [1.387144, 1.866734, 13.375255], [1.391774, 1.89577, 16.311439], [1.340779, 1.81356, 19.252215], [1.490386, 10.01189, 13.382352], [1.49216, 10.003999, 16.311439], [1.484161, 10.028067, 19.25186], [4.350499, 1.061409, 11.893512], [4.36664, 1.090225, 14.847881], [4.351445, 1.069735, 17.795211], [-1.492268, 10.79674, 11.899766], [-1.482705, 10.809544, 14.847881], [-1.489775, 10.797115, 17.764555], [-1.49707, 10.784635, 0.034239], [0.013494, 4.919917, 10.480759], [-0.02286, 4.873898, 13.377755], [-0.020172, 4.85966, 16.311439], [0.013264, 4.918621, 19.200988], [2.902158, 7.039793, 13.378732], [2.904107, 7.040109, 16.311439], [2.917443, 7.135904, 19.219726]]}}, "run_times": ["r²SCAN relaxation of a strained layer in the DFT code (20 atoms): 23 s on 16 vCPUs (AMD EPYC).", "r²SCAN bands and permittivity of a strained layer in the DFT code (20 atoms): 193 s on 16 vCPUs (AMD EPYC).", "r²SCAN, HSE06, dielectric-dependent hybrid and spin–orbit levels of a strained layer in the DFT code (20 atoms): 45 s on 16 vCPUs (AMD EPYC).", "r²SCAN relaxation of a strained layer in the DFT code (20 atoms): 37 s on 16 vCPUs (AMD EPYC).", "r²SCAN bands and permittivity of a strained layer in the DFT code (20 atoms): 96 s on 16 vCPUs (AMD EPYC).", "r²SCAN, HSE06, dielectric-dependent hybrid and spin–orbit levels of a strained layer in the DFT code (20 atoms): 104 s on 16 vCPUs (AMD EPYC).", "r²SCAN relaxation of the superlattice (140 atoms): 99 s on 16 vCPUs (AMD EPYC)."]}